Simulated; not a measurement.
{"formula": "Mn3TiO6", "space_group": "P1", "property": "relaxed structure and formation energy", "method": {"name": "r²SCAN+U (U = 1.7 eV on Mn and 1.4 eV on Ti)", "program": "dft", "known_error": "On oxides and halides with a U in our tests, it missed measured formation enthalpies by 0.03 eV per atom and volumes by 1% on average. Its competing phases and elements may have used any of our builds. Put on one zero, their energies agreed within 0.13 meV per atom in nine of ten, but about one magnetic run in fifty ended in another state."}, "notes": ["A learned potential took the relaxation's first steps, and DFT finished it. No distortion of lower symmetry was looked for, except any that an order of spins or orbitals brings, so the crystal may be unstable against one.", "The hull is built from a list of measured and predicted phases of these elements, in the same method. Most of those were relaxed by a learned potential and then loosely by DFT, which in a few left the potential's cell as it was.", "The energies of the metals with a U, and of O₂, F₂ and Cl₂, each have a shift that is fitted to measured formation enthalpies.", "A label such as Mn1 counts that element's sites, in the structure's order.", "The formation energy is relative to Mn's fitted energy, Ti's fitted energy and O₂'s fitted energy.", "Our list of phases has no other structure of this formula, so none was compared.", "In our tests on oxides, the gap in r²SCAN with a U missed measured ones by 0.5 eV on average, and was about as often too wide as too narrow.", "r²SCAN+U can choose the wrong magnetic order, or give one to a crystal that really has none.", "With a U, an order of the d orbitals can distort a crystal far more than it really does."], "caution": "Some of these results are doubtful; see the notes after them.", "values": {"formation_energy_eV_per_atom": -2.36, "energy_above_hull_meV_per_atom": 74, "band_gap_eV": 0.36, "gap_is_direct": false, "least_direct_gap_eV": 0.57, "density_g_per_cm3": 4.69, "volume_Å3_per_atom": 10.92, "magnetic_order": "ferromagnetic", "kind_of_order_is_decided_in_this_method": true, "net_moment_μB_per_formula_unit": 13.0, "dimensions_of_bonding": 3, "is_polar": true, "nearest_neighbours_Å": {"Ti–O": 1.86, "Mn–O": 1.88}, "neighbours": {"Mn1 and Mn2": "6 O (5 at 1.88 to 2.15 and 1 at 2.44 to 2.71 Å) [more O from 3.00 Å]", "Mn3": "6 O (4 at 1.92 to 2.00 and 2 at 2.30 to 2.48 Å)", "Mn4 and Mn5": "6 O at 2.05 to 2.29 Å", "Mn6": "6 O (5 at 1.89 to 2.16 and 1 at 2.49 Å)", "Ti1 and Ti2": "6 O at 1.86 to 2.12 Å [TiO₆ octahedron, uneven bonds, angles 76 to 99°]", "O1": "3 Mn (1 at 1.88, 1 at 2.26 and 1 at 2.44 Å) and 1 Ti at 1.94 Å", "O2 and O10": "1 Ti at 1.92 to 1.99 Å and 3 Mn (2 at 1.92 to 2.15 and 1 at 2.49 to 2.71 Å)", "O3, O8 and O9": "3 Mn at 1.96 to 2.30 Å and 1 Ti at 1.86 to 1.97 Å", "O4 and O5": "3 Mn at 1.90 to 2.24 Å and 1 Ti at 2.02 to 2.06 Å", "O6 and O11": "3 Mn at 1.96 to 2.20 Å and 1 Ti at 2.02 to 2.12 Å", "O7": "1 Ti at 1.87 Å and 3 Mn (1 at 1.89, 1 at 2.15 and 1 at 2.48 Å)", "O12": "1 Ti at 1.96 Å and 3 Mn (1 at 1.99, 1 at 2.03 and 1 at 2.29 Å)"}, "shortest_distances_of_other_pairs_Å": {"Mn–Ti": 2.97, "Mn–Mn": 3.04}, "lowest_mixture_of_other_formulas": [{"formula": "Mn3O4", "space_group": "I4_1/amd", "share_of_atoms": 0.7, "formation_energy_eV_per_atom": -2.061}, {"formula": "TiO2", "space_group": "I4_1/amd", "share_of_atoms": 0.3, "formation_energy_eV_per_atom": -3.301, "structure_is_from": "the Materials Project"}], "energy_above_that_mixture_meV_per_atom": 74}, "structure": {"cell": {"a": 6.001, "b": 6.006, "c": 6.075, "alpha": 93.05, "beta": 91.7, "gamma": 91.95}, "sites": [["Mn", "1a", 0, 0, 0], ["Mn", "1a", 0.1125, 0.1483, 0.5004], ["Mn", "1a", 0.2653, 0.6188, 0.8072], ["Mn", "1a", 0.4765, 0.3258, 0.1616], ["Mn", "1a", 0.5952, 0.8406, 0.2829], ["Mn", "1a", 0.7535, 0.5136, 0.6513], ["Ti", "1a", 0.0364, 0.5776, 0.2371], ["Ti", "1a", 0.5455, 0.0715, 0.7313], ["O", "1a", 0.1025, 0.2783, 0.1261], ["O", "1a", 0.144, 0.5069, 0.5248], ["O", "1a", 0.2282, 0.9957, 0.775], ["O", "1a", 0.3358, 0.6624, 0.117], ["O", "1a", 0.4132, 0.1157, 0.4198], ["O", "1a", 0.4971, 0.3969, 0.8115], ["O", "1a", 0.5959, 0.7785, 0.628], ["O", "1a", 0.6526, 0.0451, 0.0196], ["O", "1a", 0.739, 0.5097, 0.3112], ["O", "1a", 0.8365, 0.2064, 0.6467], ["O", "1a", 0.9594, 0.6761, 0.9139], ["O", "1a", 0.9754, 0.8925, 0.3035]], "relaxed_in": "r²SCAN+U (U = 1.7 eV on Mn and 1.4 eV on Ti)", "before_relaxation": {"source": "a calculated one from the Alexandria database", "space_group": "R-3", "cell": {"a": 8.787, "c": 10.039}, "sites": [["Mn", "18f", 0.04, 0.2761, 0.203], ["Ti", "3a", 0, 0, 0], ["Ti", "3b", 0, 0, 0.5], ["O", "18f", 0.0114, 0.1978, 0.3959], ["O", "18f", 0.0123, 0.1828, 0.879]]}}, "notes_on_the_results": {"notes": ["The crystal's relaxation began in space group R-3 with 20 atoms in the primitive cell, and didn't keep that symmetry.", "Through its 6 O, each Mn shares edges with 4 Mn and 2 Ti, and corners with 4 Mn (Mn–O–Mn 112 to 134°) and 2 Ti. Through its 6 O, each Ti shares edges with 6 Mn, and corners with 6 Mn.", "The TiO₂ in the mixture lies 8 meV per atom below its usual form, which is in space group P4_2/mnm (COD 9001681).", "The gap depends on the magnetic order: on the k-points of the final runs in r²SCAN+U, an order with opposed spins at +7.5 meV per Mn has a gap about 0.3 eV wider than the given order's.", "Occupations of the d shells' natural orbitals, out of 1 for each spin, with U = 1.7 eV on Mn and 1.4 eV on Ti: Mn1, majority 0.99 × 3, 0.98, 0.51 and minority 0.23, 0.12, 0.08, 0.07 × 2; Mn2, majority 0.99 × 3, 0.98, 0.55 and minority 0.21, 0.12, 0.07 × 2, 0.06; Mn6, majority 0.99 × 3, 0.98, 0.53 and minority 0.22, 0.11, 0.08, 0.07, 0.06; Mn3, majority 0.99 × 3, 0.98, 0.54 and minority 0.23, 0.10, 0.08, 0.07, 0.06. Other sites are left out.", "The electrons with a U may settle in several states, and this is the lowest that a search found in this cell. The orbitals with a U have less symmetry than the starting structure, and the atoms were free to follow.", "The band gap is indirect, from a point near k = (−0.14, 0.18, 0.05) to the zone-boundary point k = (0.5, −0.5, 0.5). Both edges of the gap belong to the majority spin. The least direct gap within one spin lies at a point near k = (0.19, 0.42, 0.29). Here k is in the reciprocal axes of the conventional cell."]}, "run_times": {"relaxation_and_ground_state": ["The learned potential PET-OMat, first guess at the structure, which DFT may not use (20 atoms): 8 s on 4 vCPUs (Intel Xeon).", "r²SCAN+U single point, 4 runs (20 atoms, spin-polarised): from 17 s (54 k-points) to 25 s (3×3×3 k-mesh, light settings) on 4 vCPUs (AMD EPYC), summing to 80 s.", "r²SCAN+U single point, 74 runs (spin-polarised): from 8 s (20 atoms, 96 k-points, light settings) to 2.0 min (40 atoms, 100 k-points) on 16 vCPUs, summing to 35 min.", "r²SCAN+U search for the lowest filling of the orbitals, 3 runs (20 atoms, spin-polarised, light settings): from 15 s (3×3×3 k-mesh) to 42 s (16 k-points) on 4 vCPUs, summing to 94 s.", "r²SCAN+U relaxation, 13 runs (spin-polarised): from 22 s (20 atoms, 196 k-points, 5 steps) to 4.5 min (40 atoms, 100 k-points, 13 steps) on 16 vCPUs (AMD EPYC), summing to 22 min.", "r²SCAN+U single point with band energies, 3 runs (20 atoms, 180 k-points, spin-polarised): from 57 s (bands at 60 k-points) to 1.7 min (bands at 321 k-points) on 16 vCPUs (AMD EPYC), summing to 3.8 min.", "Together these used 16 vCPU-hours."]}}